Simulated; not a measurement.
{"formula": "KPuVBr6", "space_group": "P-31c", "property": "effective masses", "method": {"name": "r²SCAN+U+rVV10 without spin–orbit coupling or phonons, as the bare bands' conductivity masses, averaged over each edge's carriers at 300 K", "program": "The DFT code and BoltzTraP2 26.3.1"}, "notes": ["A carrier's mass is the harmonic mean over directions.", "The distance to the next band is the least at one k-point, among the states within 0.1 eV of the edge.", "The masses are averaged over magnetic domains.", "A density-of-states mass is that of one band with both spins which would hold as many carriers.", "The moments are held in their order, which a real crystal may have lost at 300 K. Another order, even of nearly the same energy, can halve or double a heavy mass.", "Values are capped at 50 mₑ. A heavier mass is only rough, and the interpolation's noise can make it far too light.", "These masses can depend strongly on the U, and with the same U two codes differed by a quarter in one of our tests. Real carriers in such a crystal may hop as small polarons, which are left out.", "In reality an actinide's 5f bands are much changed by spin–orbit coupling and by correlation, which are left out, so the figures for any edge that is made of them are only a rough guide.", "The remaining notes are on the crystal's structure and ground state.", "A partly filled 5f shell has several states in r²SCAN, and a calculation can end in one that is up to 0.1 eV per atom above the lowest, with another gap and another ranking of the magnetic orders.", "r²SCAN puts the filled 5f levels of plutonium too high and the empty ones too low, so the real gap may be much wider than r²SCAN's, as it was by 1.5 to 2 eV in our tests of three dioxides.", "With spin–orbit coupling a gap in r²SCAN+U+rVV10 is usually too narrow, so it needn't be nearer the real one than the gap without.", "r²SCAN+U+rVV10 can choose the wrong magnetic order, or give one to a crystal that really has none."], "caution": "Some of these results are doubtful; see the notes after them.", "structure": {"cell": {"a": 7.132, "c": 13.805}, "sites": [["K", "2b", 0, 0, 0], ["Pu", "2c", "1/3", "2/3", 0.25], ["V", "2d", "2/3", "1/3", 0.25], ["Br", "12i", 0.0234, 0.3761, 0.636]], "relaxed_in": "r²SCAN+U+rVV10 (U = 1 eV on V)", "starting_structure": "a calculated one from the Alexandria database"}, "values": {"electron_mass_mₑ": "over 50", "electron_masses_by_direction_mₑ": {"in the ab plane": "over 50", "along c": "over 50"}, "electron_density_of_states_mass_mₑ": 22, "effective_density_of_conduction_states_at_300_K_per_cm3": 2.6e+21, "conduction_bottom_at": "M", "distance_to_the_next_conduction_band_of_its_spin_eV": 0.0, "distance_to_the_conduction_bottom_of_the_other_spin_eV": 1.66, "hole_mass_mₑ": "over 50", "hole_masses_by_direction_mₑ": {"in the ab plane": "over 50", "along c": "over 50"}, "hole_density_of_states_mass_mₑ": 21, "effective_density_of_valence_states_at_300_K_per_cm3": 2.4e+21, "valence_top_at": "M", "distance_to_the_next_valence_band_of_its_spin_eV": 0.0, "distance_to_the_valence_top_of_the_other_spin_eV": 1.85}, "ground_state": {"method": "r²SCAN+U+rVV10", "program": "dft", "energy_above_hull_meV_per_atom": 50, "magnetic_order": "ferromagnetic", "kind_of_order_is_decided_in_this_method": false}, "notes_on_the_results": {"notes": ["The conduction band comes within 0.02 eV of its bottom at M too.", "Electrons, whose edge lies at M: 120 mₑ in the ab plane and 520 along c, with a harmonic mean of 160. Their band comes within 0.02 eV of that edge at M, where the gap counts as direct. Their density-of-states mass, that of one band with both spins which would hold as many carriers as all their valleys do, is 21.8 mₑ. At the edge's own wavevector, the next band of its spin lies 0.01 eV higher. Among the states within 0.1 eV of the edge, that vertical distance falls to zero. The other spin's edge lies about 1.66 eV higher.", "Holes, whose edge lies at M: 340 mₑ in the ab plane and 2200 along c, with a harmonic mean of 470. Their density-of-states mass, that of one band with both spins which would hold as many carriers as all their valleys do, is 21.1 mₑ. Two bands of one spin meet at the edge, to within 5 meV. The other spin's edge lies about 1.85 eV lower.", "HSE06 puts the conduction bottom at L, so the electrons' masses may differ from these.", "HSE06 puts the valence top at L, so the holes' masses may differ from these.", "The gap of these bands, 1.10 eV, is well under HSE06's, 2.71, so their edges may be other states than the real ones, or have other shapes.", "The interpolation failed our checks on a uniform k-mesh of 108 points, so these masses are from one of 256, with any finer points near the band edges.", "The remaining notes are on the crystal's structure and ground state.", "The ground state's moments on plutonium are the spins alone, without the orbital moments that spin–orbit coupling brings. The real moments on plutonium, and their order, may be quite different, or they may vanish.", "The magnetic order is undecided, since the lowest states are too close to rank with confidence.", "A distortion to a lower symmetry shifts atoms by up to 0.02 Å, which is averaged out in the structure that is given."], "on_the_method": {"known_error": "We have no test on magnets or on bands as narrow as its electrons' and holes', whose masses depend strongly on the functional and the U, and whose real carriers often hop as small polarons."}}, "run_times": {"this_property": ["r²SCAN+U+rVV10 single point with band energies, 10 runs (18 atoms, 75 k-points, spin-polarised): from 8.1 min (bands at 1 k-point) to 15 min (bands at 320 k-points) on 16 vCPUs (Intel Xeon), summing to 1.8 h.", "BoltzTraP2, band interpolation and Boltzmann transport, 2 runs (18 atoms, 16 bands): 4 s (148 irreducible k-points) and 5 s (34 irreducible k-points) on 4 vCPUs (Intel Xeon).", "Together these used 28 vCPU-hours."]}}